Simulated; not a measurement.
{"material": "amorphous SiO₂/largely crystalline HfO₂ with an oxide layer of 50% Eu and 50% Zr", "family": "dipole layers between amorphous silica and largely crystalline hafnia", "design": {"dopant": "Zr", "codopant": "Eu", "share": 50}, "added_cations_1e14_per_cm2": {"Eu": 3.63, "Zr": 3.63}, "method": "Learned potentials made this structure. NEP89 quenched the two films, and PET-MAD relaxed them, and then, with every mass set to 25 u, melted the middle of the stack at 5000 K, held it at 3200 K for 4.5 ps, cooled it to 1400 K in 9 ps and then to 100 K, and relaxed it. r²SCAN in VASP at 420 eV (PAW, Γ point, dipole correction) then relaxed it for up to 12 steps, towards 0.12 eV/Å. Atoms tagged 0 stayed where the potentials put them, and those tagged 2 moved as one body. A threshold shift is the vacuum step of a blank, which is the same stack with a layer of HfO₂, less this stack's. The learned potential is poor for open 4f shells, so it melted Y in place of Eu, and only the DFT relaxation tells the two apart. There Eu is trivalent, with its 4f electrons held in the core, so their levels are left out of the gap. Our DFT code has no PAW file of Eu, Gd or Yb with 4f in the core, so VASP calculated these cells. The undoped ones are our DFT code's.", "check_against_measurements": "This method missed its check: for six elements, differences between mean shifts were 0.32 V off, where 0.25 was allowed and predicting no change gives 0.44. That supports a large change's direction, and not its size. The other quantities are unchecked. No measured shift was compared for Eu. No measured shift was compared for Zr.", "limits": "There is no silicon channel, gate metal or fixed charge, and the layer was put at the interface by hand. The potentials have no explicit long-range electrostatics. PET-MAD's energies favour large dipoles more than r²SCAN's do, so it probably exaggerates differences between layers. The slab's free faces can set its gap. The melt's height is fixed by an assumed volume for each oxide, which the added thickness mostly repeats.", "note": "This is one small glass. Its step scatters from glass to glass by 0.6 to 1.2 V, depending on the layer, so only the mean of many is a prediction. A state's shares are of its weight inside VASP's PAW spheres, and another division would give other shares.", "zero_of_the_shifts": "The blank only adds HfO₂ to HfO₂, which should shift nothing, yet its vacuum step lies 0.26 ± 0.05 V from that of the stack with no layer, for an unknown cause. So the zero of these shifts is unsure by about that much, and those from the blank were mostly more negative than the measured ones.", "threshold_shift_of_all_cells_V": {"mean": -0.274, "standard_error": 0.07, "cells": 127, "mean_from_the_stack_with_no_layer": -0.013}, "r2SCAN": {"vacuum_step_hafnia_less_silica_eV": -1.242, "slab_gap_eV": 4.02, "highest_filled_state_shares": {"O": 0.91, "Si": 0.0, "Hf": 0.02, "Eu": 0.03, "Zr": 0.03}, "lowest_empty_state_shares": {"O": 0.17, "Si": 0.0, "Hf": 0.5, "Eu": 0.3, "Zr": 0.03}, "threshold_shift_V": -0.317, "largest_force_left_eV_per_angstrom": 0.65, "dopants": {"Eu": {"effective_coordination_number": 5.2, "oxygen_bond_angstrom": 2.341, "share_of_its_oxygens_on_Si": 0.29, "share_of_its_oxygens_on_Hf": 0.47}, "Zr": {"effective_coordination_number": 5.04, "oxygen_bond_angstrom": 2.075, "share_of_its_oxygens_on_Si": 0.24, "share_of_its_oxygens_on_Hf": 0.62}}, "Si_O_Si_bridges": 44, "oxygens_on_one_Si": 8, "O_O_bonds": 0}, "structure_from_the_learned_potentials": {"cell_angstrom": [10.5, 10.5, 29.0], "elements": "O O Si O O O O Si Si O O Si O O O Si O O Si Si Si O O Si O O O Si O O Si Si O O O O O Si Si O O O Si Si O O Si O O Si O O O O O O O O O Si O Si Si O O O O Si Si O O Si O Hf O Hf O Hf Hf O O Hf Hf O O O O Hf O O O O O O O Hf O Hf O Hf O Hf O O Hf O O Hf O O O Hf O Hf O O O O O Hf O O O Hf O O O O Hf Hf O Hf Hf Hf O O O Hf O O O O O Hf Eu O O O O Zr O O Zr Eu Zr O O O O Eu O O O O Zr Eu", "tags": "0111010001010011100100100000110011000100101011101110101000011010111101111122111211212222112221121111121221112222222211111211121212211212222112221111111111111111111111", "positions_angstrom": [[2.293, 9.936, 7.059], [7.922, 0.127, 9.682], [5.781, 9.624, 11.869], [2.736, 5.676, 10.503], [10.026, 10.475, 7.264], [9.683, 8.948, 10.949], [7.614, 9.796, 5.956], [3.198, 8.731, 6.465], [0.568, 2.601, 8.532], [3.082, 1.277, 12.57], [9.346, 1.275, 5.168], [1.711, 0.55, 13.062], [1.461, 1.271, 8.54], [9.196, 4.045, 5.299], [7.306, 3.339, 13.869], [7.237, 6.409, 9.377], [7.09, 7.366, 13.549], [6.15, 9.936, 8.111], [1.002, 10.329, 7.959], [6.455, 3.77, 12.548], [3.392, 6.002, 7.341], [3.493, 7.612, 7.618], [7.264, 9.071, 11.557], [0.441, 7.893, 5.665], [5.853, 1.203, 6.15], [0.282, 7.858, 7.306], [1.754, 5.787, 7.408], [6.083, 5.442, 6.607], [8.016, 7.865, 9.236], [5.426, 0.099, 10.58], [0.398, 6.431, 8.117], [9.341, 2.633, 6.088], [6.387, 6.656, 10.729], [5.125, 2.801, 12.777], [2.081, 8.043, 5.393], [0.166, 2.857, 6.99], [4.703, 9.292, 5.983], [2.987, 4.308, 9.648], [6.062, 10.117, 6.495], [10.09, 9.16, 5.083], [5.648, 10.411, 13.26], [6.029, 2.026, 8.61], [6.152, 6.87, 12.333], [9.2, 10.286, 5.859], [1.024, 9.4, 9.254], [1.558, 3.714, 9.171], [0.755, 9.249, 10.814], [9.614, 5.577, 7.521], [1.051, 0.05, 11.679], [3.555, 2.807, 12.24], [9.633, 2.819, 9.417], [6.267, 6.156, 8.05], [2.078, 9.816, 14.087], [4.55, 5.86, 6.14], [0.575, 1.554, 13.721], [10.116, 6.56, 5.153], [7.469, 5.895, 5.833], [5.995, 3.833, 6.611], [8.076, 2.392, 7.068], [6.365, 0.525, 9.288], [3.484, 3.895, 16.02], [9.087, 5.544, 5.944], [8.738, 3.782, 10.451], [3.85, 4.76, 8.311], [1.718, 8.06, 11.332], [3.361, 7.318, 15.244], [5.006, 8.167, 12.283], [1.435, 6.489, 11.031], [6.465, 2.39, 7.093], [7.277, 3.344, 11.184], [0.414, 6.478, 9.716], [8.25, 9.119, 10.27], [6.366, 4.654, 20.245], [8.226, 0.543, 19.82], [4.686, 0.558, 21.907], [8.178, 1.82, 23.486], [1.302, 7.666, 17.399], [1.112, 5.782, 19.71], [3.221, 2.155, 16.802], [6.424, 2.971, 23.915], [6.652, 7.05, 19.262], [6.504, 8.533, 17.872], [9.924, 4.406, 22.384], [1.879, 2.164, 18.768], [4.685, 5.808, 21.902], [9.931, 0.53, 23.86], [1.175, 0.564, 21.903], [4.68, 7.068, 23.483], [8.036, 4.483, 18.131], [10.059, 4.527, 14.832], [9.934, 8.221, 23.913], [8.181, 8.536, 22.1], [4.683, 8.535, 22.095], [6.467, 9.846, 20.273], [5.845, 5.285, 12.686], [4.679, 1.82, 23.486], [10.286, 9.64, 16.163], [4.571, 5.943, 19.719], [9.948, 4.652, 20.296], [6.229, 3.351, 18.392], [8.36, 7.775, 16.893], [1.176, 1.821, 23.485], [6.687, 1.836, 19.669], [1.175, 3.288, 22.093], [1.177, 7.071, 23.48], [2.988, 10.137, 20.195], [9.831, 7.049, 19.301], [10.029, 0.972, 15.395], [6.435, 0.53, 23.858], [4.678, 3.282, 22.091], [2.927, 5.778, 23.845], [9.931, 9.658, 22.387], [8.174, 5.814, 21.903], [2.926, 4.401, 22.381], [8.175, 3.287, 22.095], [1.17, 5.811, 21.9], [4.711, 9.659, 18.29], [6.511, 2.793, 16.525], [8.202, 0.19, 14.766], [9.97, 8.674, 18.041], [2.698, 7.263, 19.911], [2.928, 8.218, 23.911], [9.822, 1.765, 19.313], [4.885, 0.543, 19.751], [9.925, 9.826, 20.225], [6.429, 5.779, 23.859], [4.774, 4.719, 18.185], [6.428, 8.22, 23.917], [2.863, 8.584, 18.504], [6.434, 9.654, 22.389], [8.186, 0.563, 21.904], [1.094, 0.692, 19.82], [8.202, 5.74, 19.698], [6.427, 4.405, 22.386], [1.216, 1.874, 16.393], [9.926, 2.972, 23.913], [2.928, 0.529, 23.854], [8.18, 7.068, 23.487], [2.927, 2.97, 23.911], [6.1, 8.863, 15.932], [4.345, 7.18, 17.926], [1.18, 8.538, 22.089], [9.925, 5.78, 23.855], [2.931, 9.654, 22.386], [1.142, 7.992, 15.139], [6.152, 5.649, 15.839], [2.493, 3.722, 13.002], [0.891, 5.941, 12.427], [1.217, 9.885, 18.363], [8.125, 8.528, 14.924], [8.109, 9.839, 18.229], [0.949, 4.782, 18.025], [0.177, 2.997, 17.844], [6.273, 1.511, 14.751], [4.333, 5.742, 16.294], [4.508, 2.001, 18.414], [8.229, 5.142, 9.674], [9.704, 3.927, 11.724], [9.75, 7.732, 14.316], [4.321, 9.236, 14.636], [9.218, 2.412, 16.484], [4.221, 0.868, 15.633], [2.923, 4.782, 20.26], [3.685, 3.229, 10.65], [0.488, 4.133, 13.203], [8.006, 4.4, 15.741]]}, "structure_after_r2SCAN": {"cell_angstrom": [10.5, 10.5, 29.0], "elements": "O O Si O O O O Si Si O O Si O O O Si O O Si Si Si O O Si O O O Si O O Si Si O O O O O Si Si O O O Si Si O O Si O O Si O O O O O O O O O Si O Si Si O O O O Si Si O O Si O Hf O Hf O Hf Hf O O Hf Hf O O O O Hf O O O O O O O Hf O Hf O Hf O Hf O O Hf O O Hf O O O Hf O Hf O O O O O Hf O O O Hf O O O O Hf Hf O Hf Hf Hf O O O Hf O O O O O Hf Eu O O O O Zr O O Zr Eu Zr O O O O Eu O O O O Zr Eu", "tags": "0111010001010011100100100000110011000100101011101110101000011010111101111122111211212222112221121111121221112222222211111211121212211212222112221111111111111111111111", "positions_angstrom": [[2.293, 9.936, 7.059], [7.946, 0.181, 9.633], [5.759, 9.624, 11.772], [2.721, 5.618, 10.546], [10.026, 10.475, 7.264], [9.688, 8.994, 10.934], [7.614, 9.796, 5.956], [3.198, 8.731, 6.465], [0.568, 2.601, 8.532], [3.145, 1.227, 12.5], [9.346, 1.275, 5.168], [1.671, 0.605, 12.799], [1.461, 1.271, 8.54], [9.196, 4.045, 5.299], [7.47, 3.427, 13.556], [7.28, 6.466, 9.309], [7.167, 7.378, 13.302], [6.15, 9.936, 8.111], [1.002, 10.329, 7.959], [6.475, 3.8, 12.336], [3.392, 6.002, 7.341], [3.493, 7.612, 7.618], [7.23, 9.082, 11.416], [0.441, 7.893, 5.665], [5.853, 1.203, 6.15], [0.282, 7.858, 7.306], [1.754, 5.787, 7.408], [6.083, 5.442, 6.607], [8.087, 7.905, 9.152], [5.396, 0.127, 10.516], [0.398, 6.431, 8.117], [9.341, 2.633, 6.088], [6.356, 6.725, 10.587], [5.195, 2.799, 12.627], [2.081, 8.043, 5.393], [0.166, 2.857, 6.99], [4.703, 9.292, 5.983], [2.994, 4.286, 9.631], [6.062, 10.117, 6.495], [10.09, 9.16, 5.083], [5.65, 10.439, 13.132], [6.029, 2.026, 8.61], [6.123, 6.897, 12.178], [9.2, 10.286, 5.859], [1.028, 9.299, 9.167], [1.555, 3.716, 9.168], [0.766, 9.211, 10.716], [9.614, 5.577, 7.521], [1.187, 0.1, 11.356], [3.638, 2.738, 12.104], [9.646, 2.838, 9.396], [6.267, 6.156, 8.05], [1.743, 9.926, 13.937], [4.55, 5.86, 6.14], [0.49, 1.68, 13.234], [10.116, 6.56, 5.153], [7.469, 5.895, 5.833], [5.995, 3.833, 6.611], [8.076, 2.392, 7.068], [6.37, 0.543, 9.267], [3.375, 4.122, 15.532], [9.087, 5.544, 5.944], [8.757, 3.839, 10.377], [3.85, 4.76, 8.311], [1.684, 8.036, 11.345], [3.223, 7.408, 14.887], [4.98, 8.176, 12.164], [1.428, 6.449, 11.068], [6.465, 2.39, 7.093], [7.266, 3.356, 10.964], [0.432, 6.45, 9.729], [8.27, 9.162, 10.196], [6.42, 4.794, 19.662], [8.26, 0.818, 19.186], [4.669, 0.734, 21.269], [8.161, 1.996, 22.848], [1.238, 7.61, 17.202], [1.102, 5.959, 19.065], [3.204, 2.375, 16.306], [6.407, 3.147, 23.276], [6.469, 7.244, 18.99], [6.474, 8.787, 17.695], [9.908, 4.582, 21.745], [1.844, 2.325, 18.058], [4.669, 5.984, 21.263], [9.914, 0.705, 23.222], [1.158, 0.739, 21.264], [4.663, 7.243, 22.845], [8.061, 4.659, 17.572], [10.4, 4.169, 14.971], [9.917, 8.397, 23.274], [8.165, 8.712, 21.461], [4.666, 8.711, 21.456], [6.428, 9.981, 19.569], [5.828, 5.296, 12.494], [4.662, 1.996, 22.848], [10.081, 9.29, 15.699], [4.536, 6.188, 19.182], [9.903, 4.851, 19.693], [6.206, 3.576, 17.918], [8.161, 7.752, 16.922], [1.159, 1.996, 22.846], [6.646, 1.976, 19.09], [1.158, 3.463, 21.455], [1.161, 7.247, 22.841], [2.931, 10.344, 19.592], [9.831, 7.263, 19.013], [10.134, 0.699, 14.905], [6.418, 0.706, 23.219], [4.661, 3.458, 21.453], [2.911, 5.954, 23.207], [9.914, 9.834, 21.748], [8.157, 5.989, 21.264], [2.91, 4.577, 21.742], [8.159, 3.462, 21.457], [1.153, 5.987, 21.261], [4.581, 9.895, 17.699], [6.516, 3.149, 16.061], [8.386, -0.035, 14.17], [9.931, 8.776, 17.705], [2.761, 7.465, 19.488], [2.912, 8.394, 23.273], [9.824, 1.963, 18.624], [4.835, 0.753, 19.149], [9.907, 10.033, 19.615], [6.412, 5.954, 23.221], [4.765, 4.943, 17.67], [6.412, 8.396, 23.278], [2.805, 8.735, 18.045], [6.417, 9.829, 21.75], [8.169, 0.738, 21.266], [1.066, 0.914, 19.158], [8.207, 5.962, 19.102], [6.41, 4.581, 21.747], [1.265, 1.892, 15.735], [9.909, 3.148, 23.274], [2.912, 0.705, 23.215], [8.163, 7.244, 22.849], [2.91, 3.146, 23.273], [6.226, 9.092, 15.668], [4.302, 7.403, 17.44], [1.164, 8.714, 21.451], [9.908, 5.955, 23.217], [2.915, 9.83, 21.748], [0.967, 7.669, 14.747], [6.139, 6.054, 15.367], [2.508, 3.657, 12.775], [0.93, 5.972, 12.536], [1.161, 10.048, 17.744], [8.061, 8.423, 14.834], [8.153, 10.091, 17.652], [0.89, 4.867, 17.46], [0.121, 3.128, 16.953], [6.638, 1.511, 14.58], [4.311, 5.913, 15.851], [4.464, 2.276, 17.931], [8.286, 5.23, 9.642], [9.697, 4.046, 11.671], [9.394, 6.946, 14.639], [4.247, 9.467, 14.575], [9.093, 1.998, 15.875], [4.318, 1.101, 15.3], [2.878, 4.955, 19.649], [3.736, 3.154, 10.522], [0.561, 3.989, 13.122], [8.022, 4.888, 15.253]]}, "run_times": ["melt and quench of 2 cells with the learned potential PET-MAD, 64 runs (166 atoms): 3,130 to 5,239 s each on 4 vCPUs (AMD EPYC, Intel Xeon).", "r²SCAN relaxation in VASP, 128 runs (166 atoms): 823 to 12,157 s each on 16 vCPUs (AMD EPYC, Intel Xeon).", "HSE06 single point in VASP, 4 runs (166 atoms): 1,653 to 2,322 s each on 16 vCPUs (AMD EPYC, Intel Xeon)."]}